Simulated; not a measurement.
{"formula": "Sr2ZnCoO2S2", "space_group": "P3m1", "property": "band gap and magnetic moments under pressure", "method": {"name": "r²SCAN, from cells of slightly less and more volume with the shape and atoms relaxed, at 0 K", "program": "dft", "known_error": "In our tests of r²SCAN on nine mostly stiff crystals without moments, the gap's dE/d ln V was on average 1.0 eV from the measured one and its dE/dP 7 meV per GPa, though a soft crystal's error per GPa can be many times that, and those tests say nothing of a magnet's slopes."}, "notes": ["The remaining notes are on the crystal's structure and ground state.", "r²SCAN can choose the wrong magnetic order, or give one to a crystal that really has none.", "r²SCAN puts the magnetic metals Cr, Fe and Co too low in energy beside many of their compounds, so this crystal's energy above the hull may be too high."], "caution": "The crystal's structure or ground state is in some doubt; see the notes after the results.", "values": {"gap_slope_with_pressure_meV_per_GPa": -20.5, "gap_slope_with_log_volume_eV": 1.44, "least_direct_gap_slope_with_log_volume_eV": 1.36, "log_moment_slope_with_log_volume": 0.17, "hydrostatic_bulk_modulus_GPa": 70.0}, "structure": {"cell": {"a": 3.908, "c": 11.4}, "sites": [["Sr", "1a", 0, 0, 0], ["Sr", "1b", "1/3", "2/3", 0.4911], ["Zn", "1c", "2/3", "1/3", 0.7273], ["Co", "1c", "2/3", "1/3", 0.2311], ["O", "1c", "2/3", "1/3", 0.0687], ["O", "1c", "2/3", "1/3", 0.5624], ["S", "1a", 0, 0, 0.2946], ["S", "1b", "1/3", "2/3", 0.8029]], "relaxed_in": "r²SCAN", "starting_structure": "a calculated one from the Open Quantum Materials Database"}, "ground_state": {"method": "r²SCAN", "program": "dft", "energy_above_hull_meV_per_atom": 5, "band_gap_eV": 1.46, "magnetic_order": "antiferromagnetic"}, "notes_on_the_results": {"notes": ["With 2% less and more volume (steps of 0.02 in ln V), and the shape and atoms relaxed, in the same magnetic order, the pressure changes by +1.46 and −1.34 GPa, which is a bulk modulus of 70.0 GPa. Each 1% of volume changes a by 0.28% and c by 0.45%.", "The r²SCAN gap changes by −29 meV when squeezed and by +28 meV when stretched, so dE/d ln V is 1.44 eV and dE/dP is −20.5 meV per GPa.", "The least direct gap changes by −27 meV when squeezed and by +27 meV when stretched, so its dE/d ln V is 1.36 eV and its dE/dP is −19.4 meV per GPa.", "The integral of the spin density's size, which is 0.35 μB per atom, changes by −0.36% when squeezed and by +0.33% when stretched, so d ln m/d ln V is 0.17.", "The remaining notes are on the crystal's structure and ground state.", "A non-collinear magnetic order, of which none was calculated, is likely to be lower.", "Without a U, the gap in r²SCAN of a compound with moments on an open d shell can be several times too narrow."]}, "run_times": {"this_property": ["r²SCAN relaxation in a fixed cell, 7 runs (32 atoms, 75 k-points, spin-polarised): from 1.7 min (3 steps) to 4.9 min (5 steps) on 16 vCPUs, summing to 20 min.", "r²SCAN single point with band energies, 3 runs (32 atoms, 75 k-points, bands at 27 k-points, spin-polarised): 69 to 92 s each on 16 vCPUs (Intel Xeon), summing to 4.0 min.", "Together these used 6.4 vCPU-hours."]}}